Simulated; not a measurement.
{"material": "amorphous SiO₂/largely crystalline HfO₂ with an oxide layer of 75% C and 25% La", "family": "dipole layers between amorphous silica and largely crystalline hafnia", "design": {"dopant": "La", "codopant": "C", "share": 75}, "added_cations_1e14_per_cm2": {"C": 5.44, "La": 1.81}, "method": "Learned potentials made this structure. NEP89 quenched the two films, and PET-MAD relaxed them, and then, with every mass set to 25 u, melted the middle of the stack at 5000 K, held it at 3200 K for 4.5 ps, cooled it to 1400 K in 9 ps and then to 100 K, and relaxed it. r²SCAN at 500 eV (PAW, Γ point, dipole correction) then relaxed it for up to 12 steps, towards 0.12 eV/Å. Atoms tagged 0 stayed where the potentials put them, and those tagged 2 moved as one body. The undoped stacks' and crystalline oxides' values were calculated beforehand in the DFT code, with the same PAW files. A threshold shift is the vacuum step of a blank, which is the same stack with a layer of HfO₂, less this stack's. In trials with C alone, no chain of bonds joined the silica to the hafnia in 12 of 16 cells. The shift of such a cell is that of two separate faces with the oxide between them, and not of a bonded gate stack. About half of the carbon was free CO₂.", "check_against_measurements": "This method missed its check: for six elements, differences between mean shifts were 0.32 V off, where 0.25 was allowed and predicting no change gives 0.44. That supports a large change's direction, and not its size. The other quantities are unchecked.", "limits": "There is no silicon channel, gate metal or fixed charge, and the layer was put at the interface by hand. The potentials have no explicit long-range electrostatics. PET-MAD's energies favour large dipoles more than r²SCAN's do, so it probably exaggerates differences between layers. The slab's free faces can set its gap. The melt's height is fixed by an assumed volume for each oxide, which the added thickness mostly repeats.", "note": "This is one small glass. Its step scatters from glass to glass by 0.6 to 1.2 V, depending on the layer, so only the mean of many is a prediction. A state's shares are as the DFT code divides it among the atoms, and another division would give other shares.", "zero_of_the_shifts": "The blank only adds HfO₂ to HfO₂, which should shift nothing, yet its vacuum step lies 0.26 ± 0.05 V from that of the stack with no layer, for an unknown cause. So the zero of these shifts is unsure by about that much, and those from the blank were mostly more negative than the measured ones.", "r2SCAN": {"vacuum_step_hafnia_less_silica_eV": -2.574, "slab_gap_eV": 2.479, "highest_filled_state_shares": {"O": 0.95, "Si": 0.05, "Hf": 0.0, "C": 0.0, "La": 0.0}, "lowest_empty_state_shares": {"O": 0.45, "Si": 0.0, "Hf": 0.55, "C": 0.0, "La": 0.0}, "threshold_shift_V": 0.949, "largest_force_left_eV_per_angstrom": 0.356, "dopants": {"C": {"effective_coordination_number": 2.31, "oxygen_bond_angstrom": 1.201, "share_of_its_oxygens_on_Si": 0.07, "share_of_its_oxygens_on_Hf": 0.29}, "La": {"effective_coordination_number": 5.73, "oxygen_bond_angstrom": 2.455, "share_of_its_oxygens_on_Si": 0.27, "share_of_its_oxygens_on_Hf": 0.53}}, "Si_O_Si_bridges": 47, "oxygens_on_one_Si": 3, "O_O_bonds": 0}, "structure_from_the_learned_potentials": {"cell_angstrom": [10.5, 10.5, 30.0], "elements": "O Si O O O O O O O O O O O Si Si Si O O Si Si O O O O Si Si O Si Si O Si O Si O O O O Si O Si Si O O O Si O O O O O Si O O O O O O O Si O Si O Si O O Si Si Si Si O O O O Hf O O O Hf O O O Hf O O Hf O O Hf Hf O O Hf O O O O Hf O O O O Hf Hf O Hf O Hf Hf O Hf O O O Hf O O Hf O O Hf O O O Hf Hf O Hf O O O O Hf Hf O O Hf O O O O O Hf O O C O C O C O La La O O O C O C O O O O C O O O O", "tags": "10011000111011110011001000001110011011000111110101101001111000011100110012112122211122112221111112212122222121121222112122112111221221122111222111111111111111111111111", "positions_angstrom": [[7.29, 9.264, 12.057], [8.002, 7.991, 6.01], [7.133, 3.147, 7.381], [8.026, 6.437, 9.385], [0.756, 4.249, 9.65], [8.863, 3.274, 5.473], [6.727, 7.056, 5.623], [1.797, 2.548, 8.46], [9.245, 7.491, 12.386], [3.998, 6.083, 12.03], [1.79, 6.33, 10.684], [3.029, 1.208, 6.546], [9.896, 10.094, 12.057], [5.88, 10.106, 11.904], [9.448, 3.247, 11.887], [2.98, 7.209, 11.267], [7.755, 9.486, 5.348], [6.931, 1.698, 5.124], [4.636, 4.798, 11.117], [2.957, 9.522, 13.21], [6.109, 5.636, 7.756], [7.339, 0.576, 7.484], [9.482, 2.904, 10.334], [2.779, 5.827, 8.361], [5.842, 5.8, 6.169], [6.678, 1.872, 8.251], [9.803, 2.257, 7.929], [6.895, 0.259, 5.926], [4.747, 8.969, 9.371], [0.583, 6.383, 14.007], [9.702, 6.17, 13.231], [10.271, 7.116, 8.141], [10.006, 3.238, 6.61], [1.924, 0.173, 12.641], [5.384, 3.553, 11.808], [5.298, 10.439, 5.928], [5.784, 5.547, 10.307], [6.594, 2.485, 11.451], [10.113, 4.796, 7.056], [2.876, 5.554, 6.762], [8.895, 7.682, 8.799], [6.816, 2.178, 9.861], [7.875, 3.023, 12.267], [5.434, 10.039, 10.356], [8.865, 8.898, 11.646], [10.456, 2.14, 12.63], [8.03, 8.326, 7.594], [3.368, 4.255, 10.312], [1.516, 6.285, 6.177], [2.895, 9.032, 14.771], [0.532, 0.785, 11.859], [4.183, 9.732, 8.093], [6.152, 1.146, 12.248], [0.881, 2.665, 5.961], [4.234, 6.1, 6.038], [9.059, 8.71, 10.037], [2.47, 8.088, 12.521], [3.586, 8.197, 10.187], [2.1, 5.072, 9.656], [3.01, 3.944, 6.568], [10.464, 6.344, 6.717], [6.355, 4.455, 5.354], [4.367, 0.51, 7.131], [9.747, 4.782, 12.394], [0.818, 1.236, 10.334], [6.442, 6.371, 9.117], [2.219, 2.569, 6.88], [7.271, 3.165, 5.768], [0.321, 2.59, 9.32], [5.829, 7.853, 9.023], [9.401, 7.14, 5.711], [5.075, 1.674, 8.034], [2.038, 4.95, 18.117], [9.159, 10.102, 24.448], [2.958, 1.701, 14.951], [1.97, 2.563, 19.346], [5.658, 8.638, 23.055], [8.785, 4.492, 21.254], [2.158, 0.861, 22.868], [2.159, 3.386, 23.056], [7.409, 0.895, 24.824], [5.707, 7.063, 20.62], [2.093, 10.322, 17.378], [3.78, 6.815, 16.447], [7.408, 7.52, 23.345], [3.907, 6.146, 24.816], [5.74, 9.096, 20.011], [5.513, 3.565, 20.1], [2.159, 10.103, 24.45], [3.91, 8.954, 24.876], [9.157, 0.855, 22.865], [5.02, 0.361, 20.719], [7.433, 2.819, 21.235], [10.175, 1.592, 18.585], [5.119, 4.032, 18.196], [7.592, 7.604, 21.273], [7.961, 5.617, 18.526], [3.909, 0.896, 24.82], [2.159, 8.636, 23.057], [5.008, 9.568, 17.013], [5.659, 6.112, 22.863], [0.327, 3.518, 19.008], [3.908, 2.271, 23.349], [9.158, 3.381, 23.06], [5.659, 4.855, 24.445], [7.406, 3.705, 24.875], [3.907, 7.522, 23.346], [8.364, 1.722, 19.676], [7.408, 8.954, 24.871], [3.296, 8.824, 16.823], [7.03, 5.185, 20.399], [0.41, 3.702, 24.875], [5.407, 5.065, 14.646], [5.66, 10.104, 24.448], [9.16, 8.633, 23.057], [0.406, 6.144, 24.825], [9.293, 8.506, 20.42], [3.121, 10.295, 20.197], [9.162, 6.105, 22.864], [1.524, 0.657, 19.004], [2.153, 6.11, 22.866], [3.909, 3.705, 24.874], [9.963, 2.873, 20.792], [2.22, 8.394, 20.456], [0.408, 7.516, 23.35], [3.912, 7.721, 21.313], [4.079, 5.744, 18.195], [9.762, 5.29, 19.72], [0.409, 8.952, 24.876], [7.408, 6.146, 24.816], [4.31, 2.303, 21.12], [2.158, 4.854, 24.448], [7.407, 2.268, 23.35], [0.462, 7.561, 21.225], [8.259, 3.534, 18.696], [0.409, 2.268, 23.349], [5.658, 3.388, 23.054], [8.396, 10.197, 19.8], [6.2, 1.426, 19.505], [8.73, 7.524, 18.777], [5.661, 0.862, 22.868], [9.159, 4.853, 24.448], [0.406, 0.893, 24.82], [0.765, 7.846, 16.577], [10.493, 8.711, 16.582], [2.354, 4.505, 15.949], [5.832, 4.004, 14.866], [7.86, 7.634, 15.735], [8.403, 1.588, 16.19], [0.57, 9.576, 19.821], [2.751, 6.274, 14.375], [6.923, 9.101, 17.908], [8.488, 5.931, 14.391], [9.721, 9.568, 16.594], [4.552, 9.682, 12.795], [1.611, 4.49, 16.954], [0.43, 3.993, 16.955], [2.937, 2.601, 14.234], [9.048, 2.093, 15.391], [4.443, 5.39, 20.207], [7.747, 1.063, 17.008], [2.958, 3.514, 13.509], [8.123, 6.44, 15.549], [6.215, 2.944, 15.099], [2.941, 7.688, 18.744], [6.056, 6.745, 18.546], [8.019, 5.546, 16.498]]}, "structure_after_r2SCAN": {"cell_angstrom": [10.5, 10.5, 30.0], "elements": "O Si O O O O O O O O O O O Si Si Si O O Si Si O O O O Si Si O Si Si O Si O Si O O O O Si O Si Si O O O Si O O O O O Si O O O O O O O Si O Si O Si O O Si Si Si Si O O O O Hf O O O Hf O O O Hf O O Hf O O Hf Hf O O Hf O O O O Hf O O O O Hf Hf O Hf O Hf Hf O Hf O O O Hf O O Hf O O Hf O O O Hf Hf O Hf O O O O Hf Hf O O Hf O O O O O Hf O O C O C O C O La La O O O C O C O O O O C O O O O", "tags": "10011000111011110011001000001110011011000111110101101001111000011100110012112122211122112221111112212122222121121222112122112111221221122111222111111111111111111111111", "positions_angstrom": [[7.269, 9.266, 12.041], [8.002, 7.991, 6.01], [7.133, 3.147, 7.381], [8.036, 6.44, 9.403], [0.751, 4.261, 9.635], [8.863, 3.274, 5.473], [6.727, 7.056, 5.623], [1.797, 2.548, 8.46], [9.293, 7.555, 12.311], [4.004, 6.143, 11.995], [1.778, 6.347, 10.667], [3.029, 1.208, 6.546], [9.834, 10.168, 12.026], [5.883, 10.141, 11.867], [9.419, 3.313, 11.85], [2.974, 7.238, 11.21], [7.755, 9.486, 5.348], [6.931, 1.698, 5.124], [4.63, 4.818, 11.118], [2.914, 9.632, 13.071], [6.109, 5.636, 7.756], [7.339, 0.576, 7.484], [9.451, 2.961, 10.304], [2.779, 5.827, 8.361], [5.842, 5.8, 6.169], [6.678, 1.872, 8.251], [9.803, 2.257, 7.929], [6.895, 0.259, 5.926], [4.772, 8.977, 9.356], [0.521, 6.444, 14.027], [9.684, 6.237, 13.17], [10.271, 7.116, 8.141], [10.006, 3.238, 6.61], [1.886, 0.254, 12.497], [5.335, 3.562, 11.85], [5.298, 10.439, 5.928], [5.812, 5.503, 10.305], [6.572, 2.525, 11.448], [10.113, 4.796, 7.056], [2.876, 5.554, 6.762], [8.895, 7.682, 8.799], [6.796, 2.205, 9.863], [7.85, 3.097, 12.25], [5.452, 10.068, 10.322], [8.844, 8.948, 11.601], [10.435, 2.202, 12.59], [8.03, 8.326, 7.594], [3.354, 4.273, 10.329], [1.516, 6.285, 6.177], [2.755, 9.247, 14.639], [0.466, 0.842, 11.795], [4.183, 9.732, 8.093], [6.183, 1.167, 12.238], [0.881, 2.665, 5.961], [4.234, 6.1, 6.038], [9.041, 8.757, 10.0], [2.459, 8.156, 12.443], [3.578, 8.225, 10.141], [2.094, 5.08, 9.649], [3.01, 3.944, 6.568], [10.464, 6.344, 6.717], [6.355, 4.455, 5.354], [4.367, 0.51, 7.131], [9.739, 4.839, 12.362], [0.738, 1.261, 10.272], [6.455, 6.357, 9.12], [2.219, 2.569, 6.88], [7.271, 3.165, 5.768], [0.298, 2.615, 9.291], [5.846, 7.842, 9.061], [9.401, 7.14, 5.711], [5.075, 1.674, 8.034], [1.831, 5.406, 18.123], [8.972, 10.514, 24.195], [2.558, 2.002, 14.736], [1.788, 2.94, 19.126], [5.472, 9.051, 22.801], [8.637, 4.896, 21.003], [1.972, 1.274, 22.615], [1.973, 3.799, 22.803], [7.223, 1.308, 24.57], [5.519, 7.479, 20.355], [1.915, 10.707, 17.123], [3.75, 7.222, 16.256], [7.221, 7.932, 23.091], [3.72, 6.559, 24.562], [5.563, 9.498, 19.735], [5.367, 3.966, 19.93], [1.972, 10.516, 24.196], [3.723, 9.367, 24.622], [8.97, 1.268, 22.612], [4.842, 0.752, 20.465], [7.268, 3.212, 20.995], [10.002, 1.984, 18.349], [5.114, 4.403, 18.001], [7.403, 8.019, 21.017], [7.754, 6.014, 18.31], [3.722, 1.308, 24.566], [1.972, 9.049, 22.804], [4.853, 9.978, 16.8], [5.473, 6.525, 22.61], [0.148, 3.905, 18.791], [3.722, 2.684, 23.096], [8.972, 3.794, 22.806], [5.472, 5.268, 24.192], [7.219, 4.118, 24.621], [3.721, 7.935, 23.093], [8.193, 2.095, 19.438], [7.221, 9.366, 24.618], [3.146, 9.198, 16.654], [6.873, 5.583, 20.19], [0.223, 4.115, 24.621], [5.168, 5.068, 14.582], [5.473, 10.517, 24.195], [8.974, 9.046, 22.803], [0.219, 6.556, 24.571], [9.122, 8.889, 20.163], [2.937, 10.686, 19.94], [8.976, 6.518, 22.61], [1.35, 1.04, 18.743], [1.966, 6.523, 22.612], [3.723, 4.118, 24.621], [9.832, 3.261, 20.591], [2.042, 8.784, 20.194], [0.222, 7.929, 23.096], [3.729, 8.128, 21.062], [3.958, 6.037, 17.907], [9.612, 5.704, 19.501], [0.223, 9.365, 24.623], [7.222, 6.559, 24.562], [4.124, 2.685, 20.888], [1.972, 5.267, 24.194], [7.221, 2.681, 23.096], [0.279, 7.97, 20.985], [8.184, 3.944, 18.518], [0.222, 2.68, 23.095], [5.472, 3.801, 22.801], [8.22, 10.576, 19.556], [6.04, 1.826, 19.294], [8.557, 7.899, 18.525], [5.475, 1.275, 22.614], [8.972, 5.266, 24.195], [0.22, 1.306, 24.567], [0.54, 8.212, 16.414], [10.26, 9.073, 16.396], [2.759, 4.792, 16.217], [5.626, 4.013, 14.78], [7.78, 7.854, 15.491], [8.34, 2.081, 16.166], [0.384, 9.96, 19.549], [2.704, 6.484, 14.306], [6.788, 9.486, 17.614], [8.389, 6.061, 14.244], [9.481, 9.933, 16.392], [4.524, 9.746, 12.734], [1.722, 4.795, 16.958], [0.621, 4.225, 16.683], [2.46, 2.947, 14.087], [8.999, 2.613, 15.399], [4.29, 5.767, 19.956], [7.641, 1.522, 16.936], [2.4, 3.917, 13.437], [7.991, 6.644, 15.346], [6.058, 2.964, 14.981], [2.777, 8.084, 18.502], [5.898, 7.138, 18.304], [7.788, 5.785, 16.315]]}, "run_times": ["melt and quench of 2 cells with the learned potential PET-MAD, 64 runs (167 atoms): 2,798 to 6,594 s each on 4 vCPUs (AMD EPYC, Intel Xeon).", "r²SCAN relaxation, 121 runs (167 atoms): 194 to 1,022 s each on 16 vCPUs (AMD EPYC, Intel Xeon).", "HSE06 single point, 4 runs (167 atoms): 457 to 934 s each on 16 vCPUs (AMD EPYC, Intel Xeon)."]}